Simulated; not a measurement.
{"formula": "Ag4InGa2", "space_group": "Cmmm", "property": "relaxed structure and formation energy", "method": {"name": "r²SCAN", "program": "dft", "known_error": "On alloys and other crystals with few anions or none in our tests, it missed measured formation enthalpies by 0.05 eV per atom and volumes by 1.5% on average. Its competing phases and elements may have used any of our builds. Put on one zero, their energies agreed within 0.13 meV per atom in nine of ten, but about one magnetic run in fifty ended in another state."}, "notes": ["A learned potential took the relaxation's first steps, and DFT finished it. No distortion of lower symmetry was looked for, except any that an order of spins or orbitals brings, so the crystal may be unstable against one.", "The hull is built from a list of measured and predicted phases of these elements, in the same method. Most of those were relaxed by a learned potential and then loosely by DFT, which in a few left the potential's cell as it was.", "In our tests the cohesive energies of 22 transition metals missed by 0.4 eV per atom on average, and a compound carries its elements' errors in proportion.", "The states at the Fermi level are averaged over about 0.1 eV.", "A label such as Ag1 counts that element's sites, in the structure's order.", "The formation energy is relative to fcc Ag, tetragonal In and α-Ga.", "Our list of phases has no other structure of this formula, so none was compared."], "values": {"formation_energy_eV_per_atom": 0.03, "energy_above_hull_meV_per_atom": 63, "cohesive_energy_eV_per_atom": 2.76, "band_gap_eV": 0.0, "states_at_fermi_level_per_eV_per_atom": 0.32, "unenhanced_sommerfeld_coefficient_mJ_per_K2_per_mol_of_atoms": 0.77, "density_g_per_cm3": 8.7, "volume_Å3_per_atom": 18.69, "magnetic_order": "none", "dimensions_of_bonding": 3, "is_polar": false, "nearest_neighbours_Å": {"Ag–Ga": 2.67, "Ag–In": 2.92}, "neighbours": {"Ag1": "4 Ga at 2.75 Å, 6 Ag (4 at 2.91 and 2 at 2.94 Å) and 2 In at 3.35 Å [cuboctahedron]", "Ag2": "2 Ga at 2.67 Å, 6 Ag (4 at 2.91 and 2 at 2.94 Å) and 2 In at 2.92 Å", "In": "8 Ag (4 at 2.92 and 4 at 3.35 Å), 2 In at 2.94 Å and 4 Ga at 3.48 Å", "Ga": "6 Ag (2 at 2.67 and 4 at 2.75 Å), 2 Ga at 2.94 Å and 2 In at 3.48 Å"}, "lowest_mixture_of_other_formulas": [{"formula": "Ag3In", "space_group": "Pmmn", "share_of_atoms": 0.571, "formation_energy_eV_per_atom": -0.054, "structure_is_by_analogy": true}, {"formula": "Ga", "share_of_atoms": 0.238}, {"formula": "Ag3Ga", "space_group": "R3", "share_of_atoms": 0.191, "formation_energy_eV_per_atom": -0.014, "structure_is_by_analogy": true}], "energy_above_that_mixture_meV_per_atom": 63}, "structure": {"cell": {"a": 8.918, "b": 9.986, "c": 2.938}, "sites": [["Ag", "4e", 0.25, 0.25, 0], ["Ag", "4h", 0.283, 0, 0.5], ["In", "2a", 0, 0, 0], ["Ga", "4j", 0, 0.3163, 0.5]], "relaxed_in": "r²SCAN", "before_relaxation": {"source": "a calculated one from the Alexandria database", "space_group": "Cmmm", "cell": {"a": 8.999, "b": 9.67, "c": 3.099}, "sites": [["Ag", "4e", 0.25, 0.25, 0], ["Ag", "4h", 0.2831, 0, 0.5], ["In", "2a", 0, 0, 0], ["Ga", "4j", 0, 0.3043, 0.5]]}}, "notes_on_the_results": {"notes": ["No lower state came from starting with parallel spins."]}, "run_times": {"relaxation_and_ground_state": ["The learned potential PET-MAD, first guess at the structure, which DFT may not use (7 atoms): 9 s on 4 vCPUs (Intel Xeon).", "r²SCAN single point, 5 runs (7 atoms): from 6 s (240 k-points, light settings) to 17 s (648 k-points) on 4 vCPUs (AMD EPYC), summing to 52 s.", "r²SCAN relaxation (7 atoms, 324 k-points, 11 steps): 33 s on 16 vCPUs (AMD EPYC).", "r²SCAN single point with band energies (7 atoms, 350 k-points, bands at 278 k-points): 8 s on 16 vCPUs (AMD EPYC).", "Together these used 15 vCPU-minutes."]}}